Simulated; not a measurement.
{"formula": "K2Sc2NpS6", "space_group": "C2/m", "property": "phonon spectrum", "method": {"name": "harmonic phonons by finite displacements in r²SCAN+rVV10", "program": "The DFT code for the forces and phonopy 4.13 for the interpolation, with our own scripts for the force constants and sums", "known_error": "In our tests of r²SCAN on magnetic insulators, mostly with a U, the highest optical frequency at Γ, without any longitudinal shift, was typically 1% from the measured one and at worst 35% (17 crystals), and the entropy, which lacks the spins' part, up to 22% too low (4)."}, "notes": ["The force constants are from frozen waves at 8 distinct wavevectors, on a superlattice that is at least 13 Å across.", "Its magnetic state has less symmetry than its space group, as has any distortion that comes with it, which can split modes, and where it makes two kinds of one named point, the softer is listed.", "The LO–TO splitting is from Born charges and ε∞ found by perturbation theory with PBEsol+U, on the crystal as relaxed in PBEsol+U, with a U of 4 eV on Np, so the longitudinal modes and the highest frequency are less sure than the rest.", "The optical frequencies at Γ are without the shift of the longitudinal modes.", "The sums over the modes are given whether or not the crystal survives to each temperature, and leave out anharmonicity, thermal expansion and the spins' part.", "An instability between the calculated wavevectors could be missed, as could a weak one to a uniform strain.", "The Debye temperature is that of a Debye spectrum with the same mean frequency, and can lie far from the usual one, which rests on the sound waves.", "The dispersion's lines are in the reciprocal axes of the conventional cell, and run from Γ up to the wave that doubles the primitive cell. A point with * is interpolated, which is least sure for the lowest branches, and can make a real mode imaginary. At ζ = 0 the longitudinal modes have their shift for that direction. The moments make some equivalent directions unlike. Each line is only one of those, and its indices don't say which.", "Wavevectors q are in the reciprocal axes of the conventional cell. After ≡ comes the shortest equivalent one.", "The vibrations are calculated without spin–orbit coupling, which can shift them with such heavy atoms.", "We haven't tested the vibrations of any compound of Np, Pu, Am or Cm against measurement.", "The remaining notes are on the crystal's structure and ground state.", "A partly filled 5f shell has several states in r²SCAN, and a calculation can end in one that is up to 0.1 eV per atom above the lowest, with another gap and another ranking of the magnetic orders.", "The ground state's moments on neptunium are the spins alone, without the orbital moments that spin–orbit coupling brings. The real moments on neptunium, and their order, may be quite different, or they may vanish.", "r²SCAN puts the filled 5f levels of neptunium too high and the empty ones too low, so the real gap may be much wider than r²SCAN's.", "With spin–orbit coupling a gap in r²SCAN+rVV10 is usually too narrow, so it needn't be nearer the real one than the gap without.", "r²SCAN+rVV10 can choose the wrong magnetic order, or give one to a crystal that really has none."], "values": {"has_imaginary_modes": false, "highest_frequency_cm-1": 348, "optical_frequencies_at_gamma_cm-1": [91, 93, 103, 113, 118, 134, 138, 147, 156, 166, 192, 196, 206, 208, 209, 216, 228, 233, 236, 237, 240, 253, 269, 271, 274, 275, 277, 277, 307, 322], "highest_longitudinal_frequency_at_gamma_cm-1": 348, "frequencies_at_zone_boundary_cm-1": {"q = (0, 0, 1/2)": [35, 38, 60, 89, 93, 102, 111, 116, 134, 137, 153, 157, 163, 190, 194, 208, 208, 209, 217, 228, 232, 235, 237, 241, 252, 268, 271, 275, 276, 278, 282, 311, 348], "q = (1/2, 1/2, 0)": [47, 70, 87, 89, 96, 99, 111, 121, 124, 130, 145, 146, 163, 171, 185, 206, 208, 216, 223, 227, 229, 234, 243, 249, 249, 269, 271, 281, 292, 298, 303, 311, 338], "q = (1, 0, 1/2) ≡ (0, 1, 1/2)": [49, 74, 77, 84, 91, 113, 115, 120, 130, 135, 136, 136, 164, 170, 194, 208, 209, 212, 222, 229, 233, 237, 241, 241, 254, 267, 271, 276, 295, 300, 303, 307, 331], "q = (1/2, 1/2, 1/2)": [55, 70, 76, 88, 90, 94, 109, 119, 133, 135, 139, 141, 160, 179, 190, 205, 206, 215, 224, 227, 230, 234, 242, 248, 249, 268, 270, 285, 292, 299, 305, 308, 330], "q = (1, 0, 0) ≡ (0, 1, 0)": [60, 61, 73, 88, 95, 103, 107, 118, 125, 130, 149, 157, 158, 158, 200, 206, 208, 211, 220, 229, 234, 239, 240, 241, 255, 268, 269, 274, 294, 296, 301, 317, 341]}, "dispersion_cm-1": {"(ζ, 0, 0)": {"ζ = 0": [0, 0, 0, 91, 93, 103, 113, 118, 133, 138, 147, 161, 166, 192, 196, 206, 208, 209, 216, 233, 233, 236, 240, 253, 269, 271, 275, 275, 277, 277, 307, 317, 345], "ζ = 1/2*": [54, 69, 81, 88, 94, 101, 105, 116, 131, 134, 143, 147, 160, 181, 182, 201, 209, 214, 222, 226, 236, 239, 244, 247, 253, 267, 269, 277, 284, 292, 311, 313, 341], "ζ = 1": [60, 61, 73, 88, 95, 103, 107, 118, 125, 130, 149, 157, 158, 158, 200, 206, 208, 211, 220, 229, 234, 239, 240, 241, 255, 268, 269, 274, 294, 296, 301, 317, 341]}, "(0, ζ, 0)": {"ζ = 0": [0, 0, 0, 91, 93, 103, 113, 118, 133, 138, 153, 156, 166, 192, 196, 206, 208, 209, 216, 228, 233, 237, 240, 253, 269, 271, 274, 275, 277, 277, 307, 322, 346], "ζ = 1/2*": [32, 46, 70, 80, 90, 100, 117, 118, 126, 137, 145, 150, 162, 184, 199, 205, 207, 209, 218, 228, 235, 235, 241, 255, 257, 267, 270, 277, 289, 290, 309, 310, 345], "ζ = 1": [60, 61, 73, 88, 95, 103, 107, 118, 125, 130, 149, 157, 158, 158, 200, 206, 208, 211, 220, 229, 234, 239, 240, 241, 255, 268, 269, 274, 294, 296, 301, 317, 341]}, "(0, 0, ζ)": {"ζ = 0": [0, 0, 0, 91, 93, 103, 113, 118, 133, 138, 147, 157, 189, 192, 196, 206, 208, 212, 216, 228, 233, 236, 237, 240, 253, 269, 271, 275, 275, 277, 277, 307, 348], "ζ = 1/4*": [24, 26, 43, 91, 95, 98, 112, 117, 134, 137, 150, 157, 178, 191, 195, 207, 208, 210, 217, 228, 233, 236, 237, 241, 253, 268, 271, 275, 275, 278, 280, 309, 348], "ζ = 1/2": [35, 38, 60, 89, 93, 102, 111, 116, 134, 137, 153, 157, 163, 190, 194, 208, 208, 209, 217, 228, 232, 235, 237, 241, 252, 268, 271, 275, 276, 278, 282, 311, 348]}}, "density_of_states": {"bin_width_cm-1": 20, "percent_of_modes": [0, 1, 4, 4, 8, 7, 8, 6, 3, 5, 10, 11, 8, 10, 7, 5, 2, 1]}, "mean_frequency_cm-1": 194, "mean_frequency_by_element_cm-1": {"K": 122, "Sc": 209, "Np": 105, "S": 228}, "debye_temperature_of_the_mean_frequency_K": 373, "widest_gap_cm-1": 0, "zero_point_energy_meV_per_atom": 36.1, "vibrational_free_energy_meV_per_atom": {"50 K": 36, "100 K": 33, "200 K": 16, "298 K": -10, "600 K": -134, "1000 K": -358}, "vibrational_entropy_J_per_K_mol_atoms": {"50 K": 2.8, "100 K": 9.3, "200 K": 21.6, "298 K": 30.4, "600 K": 47.1, "1000 K": 59.6}, "isochoric_heat_capacity_J_per_K_mol_atoms": {"50 K": 5.6, "100 K": 13.8, "200 K": 20.9, "298 K": 23.0, "600 K": 24.4, "1000 K": 24.8}, "isochoric_specific_heat_at_298_K_J_per_g_K": 0.423, "mean_on_site_force_constant_N_per_m": {"K": 37, "Sc": 132, "Np": 231, "S": 106}, "rms_displacement_along_one_axis_at_298_K_Å": {"K": 0.133, "Sc": 0.094, "Np": 0.086, "S": 0.097}, "rms_displacement_along_one_axis_at_0_K_Å": {"K": 0.063, "Sc": 0.047, "Np": 0.031, "S": 0.052}, "rms_displacement_by_axis_at_298_K_Å": {"K": {"a": 0.145, "b": 0.141, "c": 0.114}, "Sc": {"a": 0.084, "b": 0.085, "c": 0.108}, "Np": {"a": 0.078, "b": 0.076, "c": 0.099}, "S": {"a": 0.094, "b": 0.094, "c": 0.1}}}, "structure": {"cell": {"a": 6.621, "b": 11.535, "c": 7.713, "beta": 106.64}, "sites": [["K", "4g", 0, 0.1661, 0], ["Sc", "4h", 0, 0.3333, 0.5], ["Np", "2c", 0, 0, 0.5], ["S", "4i", 0.2787, 0, 0.3065], ["S", "8j", 0.2346, 0.1716, 0.6928]], "relaxed_in": "r²SCAN+rVV10", "starting_structure": "a calculated one from the Alexandria database"}, "ground_state": {"method": "r²SCAN+rVV10", "program": "dft", "energy_above_hull_meV_per_atom": 3, "magnetic_order": "antiferromagnetic"}, "notes_on_the_results": {"notes": ["The zone's boundary is listed only where a wave doubles the cell. The softest mode there has 53% of its kinetic energy on Np, 31% on S and 16% on Sc, and moves the atoms mostly along a. Np moves furthest.", "The spectrum has no gap wider than 6 cm⁻¹.", "The forces are those of its calculated antiferromagnetic order at 0 K."]}, "run_times": {"this_property": ["r²SCAN+rVV10 single point, 157 runs (spin-polarised): from 7.5 min (22 atoms, 48 k-points) to 53 min (44 atoms, 24 k-points) on 16 vCPUs, summing to 60 h.", "r²SCAN+rVV10 single point, 7 runs (44 atoms, 24 k-points, spin-polarised): 18 to 42 min each on 32 vCPUs (Intel Xeon), summing to 3.8 h.", "PBEsol+U single point, 4 runs (22 atoms, spin-polarised): from 37 s to 14 min (both of those: 18 k-points) on 4 vCPUs (Intel Xeon), summing to 16 min.", "PBEsol+U single point (22 atoms, 90 k-points, spin-polarised): 86 s on 16 vCPUs (Intel Xeon).", "PBEsol+U search for the lowest filling of the orbitals, 2 runs (22 atoms, 8 k-points, spin-polarised, light settings): 40 s to 4.0 min each on 4 vCPUs (Intel Xeon).", "PBEsol+U relaxation (22 atoms, 18 k-points, spin-polarised, 6 steps): 67 s on 16 vCPUs (AMD EPYC).", "PBEsol+U single point with band energies, 2 runs (22 atoms, 90 k-points, spin-polarised): 1.8 min (bands at 29 k-points) and 3.0 min (bands at 93 k-points) on 16 vCPUs (Intel Xeon).", "PBEsol+U DFPT permittivity and Born charges with their ground state (22 atoms, 32 k-points, 240-point k-mesh for the field's response in a reduced basis, spin-polarised): 13 min on 32 vCPUs (Intel Xeon).", "phonopy, phonon spectrum and thermal properties from given force constants (11 atoms): 9 s on 4 vCPUs (Intel Xeon).", "phonopy, phonon density of states from given force constants (11 atoms): 4 s on 4 vCPUs (Intel Xeon).", "phonopy, phonon dispersion from given force constants (11 atoms): 1 s on 4 vCPUs (Intel Xeon).", "Together these used 1088 vCPU-hours."]}}